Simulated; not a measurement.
{"material": "amorphous SiO₂/largely crystalline HfO₂ with an oxide layer of 50% Dy and 50% Ti", "family": "dipole layers between amorphous silica and largely crystalline hafnia", "design": {"dopant": "Dy", "codopant": "Ti", "share": 50}, "added_cations_1e14_per_cm2": {"Dy": 3.63, "Ti": 3.63}, "method": "Learned potentials made this structure. NEP89 quenched the two films, and PET-MAD relaxed them, and then, with every mass set to 25 u, melted the middle of the stack at 5000 K, held it at 3200 K for 4.5 ps, cooled it to 1400 K in 9 ps and then to 100 K, and relaxed it. r²SCAN in our DFT code at 500 eV (PAW, Γ point, dipole correction) then relaxed it for up to 12 steps, towards 0.12 eV/Å. Atoms tagged 0 stayed where the potentials put them, and those tagged 2 moved as one body. The undoped stacks' and crystalline oxides' values were calculated beforehand in our DFT code, with the same PAW files. A threshold shift is the vacuum step of a blank, which is the same stack with a layer of HfO₂, less this stack's. The learned potential is poor for open 4f shells, so it melted Y in place of Dy, and only the DFT relaxation tells the two apart. There Dy is trivalent, with its 4f electrons held in the core, so their levels are left out of the gap.", "check_against_measurements": "This method missed its check: for six elements, differences between mean shifts were 0.32 V off, where 0.25 was allowed and predicting no change gives 0.44. That supports a large change's direction, and not its size. The other quantities are unchecked. Measured with Dy alone, in other stacks: about −0.25 V from a 1 nm cap, of which an unknown share reached the interface (Van Elshocht et al., Journal of Vacuum Science and Technology B 27, 209, 2009). Measured with Ti alone, in other stacks: about +0.25 V for 1 nm of its oxide (Maeng et al., Applied Physics Letters 96, 082905, 2010).", "limits": "There is no silicon channel, gate metal or fixed charge, and the layer was put at the interface by hand. The potentials have no explicit long-range electrostatics. PET-MAD's energies favour large dipoles more than r²SCAN's do, so it probably exaggerates differences between layers. The slab's free faces can set its gap. The melt's height is fixed by an assumed volume for each oxide, which the added thickness mostly repeats.", "note": "This is one small glass. Its step scatters from glass to glass by 0.6 to 1.2 V, depending on the layer, so only the mean of many is a prediction. A state's shares are as our DFT code divides it among the atoms, and another division would give other shares.", "caution": "Some of these results are doubtful; see the notes after them.", "zero_of_the_shifts": "The blank only adds HfO₂ to HfO₂, which should shift nothing, yet its vacuum step lies 0.26 ± 0.05 V from that of the stack with no layer, for an unknown cause. So the zero of these shifts is unsure by about that much, and those from the blank were mostly more negative than the measured ones. This layer's mean shift is negative from the blank and positive from the stack with no layer, so the calculation doesn't show which way it moves a threshold.", "threshold_shift_of_all_cells_V": {"mean": -0.219, "standard_error": 0.068, "cells": 127, "mean_from_the_stack_with_no_layer": 0.053}, "r2SCAN": {"vacuum_step_hafnia_less_silica_eV": -1.22, "slab_gap_eV": 3.076, "highest_filled_state_shares": {"O": 0.95, "Si": 0.0, "Hf": 0.05, "Dy": 0.0, "Ti": 0.0}, "lowest_empty_state_shares": {"O": 0.21, "Si": 0.0, "Hf": 0.03, "Dy": 0.01, "Ti": 0.74}, "threshold_shift_V": -0.425, "largest_force_left_eV_per_angstrom": 0.574, "dopants": {"Dy": {"effective_coordination_number": 5.49, "oxygen_bond_angstrom": 2.247, "share_of_its_oxygens_on_Si": 0.53, "share_of_its_oxygens_on_Hf": 0.58}, "Ti": {"effective_coordination_number": 4.67, "oxygen_bond_angstrom": 1.898, "share_of_its_oxygens_on_Si": 0.26, "share_of_its_oxygens_on_Hf": 0.79}}, "Si_O_Si_bridges": 42, "oxygens_on_one_Si": 12, "O_O_bonds": 0}, "structure_from_the_learned_potentials": {"cell_angstrom": [10.5, 10.5, 29.0], "elements": "O O O O O O Si Si Si O O O Si O Si Si Si Si O O O O O Si O O O Si O O Si O O O Si O O O Si O O Si O O O O O Si Si O Si O O O O O Si O O Si O Si O Si Si Si O O Si O O O O Hf Hf O Hf Hf O O Hf O O O Hf O O O O O O O Hf O Hf O O O O O Hf Hf O O O Hf Hf Hf O Hf O Hf O O O Hf O Hf O O O O O Hf O O O O O Hf O O Hf O Hf O O O Hf O O Hf Hf O O Dy Dy Dy O O Dy Ti O O Ti O O O O O Ti Ti O O O O", "tags": "1100110000001101000110000111010110110110110000010000101110000101010101111222211212222121212221212122212221121111211212122121111222121111111122121111111111111111111111", "positions_angstrom": [[1.386, 6.287, 10.509], [9.566, 7.441, 15.108], [2.245, 6.961, 5.956], [9.739, 0.756, 5.169], [0.355, 3.902, 10.351], [7.308, 10.035, 9.846], [4.377, 3.445, 6.737], [8.325, 4.834, 6.517], [2.793, 5.748, 6.884], [3.972, 4.904, 6.105], [1.731, 2.239, 8.807], [9.006, 8.667, 5.497], [5.013, 1.091, 11.936], [6.283, 0.54, 12.814], [6.05, 4.673, 8.745], [2.144, 1.182, 12.642], [5.438, 9.182, 6.573], [8.047, 7.608, 6.294], [8.058, 1.578, 6.94], [2.896, 4.364, 9.968], [3.854, 6.741, 10.772], [2.16, 9.079, 7.706], [0.265, 2.458, 6.746], [9.608, 6.411, 8.528], [4.755, 3.789, 8.297], [6.839, 3.818, 9.87], [3.388, 6.425, 16.566], [0.381, 9.367, 11.545], [3.973, 8.956, 5.898], [6.151, 7.653, 11.706], [6.451, 1.424, 6.817], [5.268, 2.649, 11.624], [8.766, 5.108, 17.524], [10.213, 9.863, 7.376], [6.455, 3.716, 11.432], [2.07, 2.311, 11.486], [1.187, 9.284, 5.299], [5.896, 6.155, 9.362], [2.818, 6.092, 15.084], [9.506, 5.06, 7.63], [9.371, 6.087, 10.1], [0.081, 5.391, 10.956], [5.422, 9.258, 8.216], [1.712, 4.614, 7.356], [3.032, 2.526, 6.623], [6.487, 8.022, 6.167], [5.645, 2.652, 6.105], [2.824, 5.995, 9.771], [9.346, 2.083, 6.08], [3.34, 6.514, 8.196], [2.411, 8.58, 6.17], [6.914, 4.845, 7.364], [7.764, 3.372, 12.284], [8.411, 7.38, 7.903], [0.584, 9.26, 9.926], [1.378, 1.626, 14.035], [1.791, 3.169, 10.161], [0.404, 7.352, 8.299], [8.251, 6.157, 5.58], [1.647, 2.975, 7.378], [6.047, 0.08, 6.014], [0.36, 7.99, 14.158], [5.942, 1.275, 8.35], [5.439, 6.496, 10.864], [10.173, 9.781, 5.755], [5.898, 10.428, 9.25], [8.738, 3.546, 5.596], [4.902, 0.217, 10.564], [0.667, 8.96, 8.32], [5.811, 5.194, 11.844], [1.603, 10.288, 12.075], [8.96, 1.389, 13.992], [5.193, 1.667, 18.705], [2.186, 4.494, 22.299], [9.183, 4.488, 22.305], [0.434, 0.352, 22.007], [0.439, 7.077, 23.4], [9.254, 0.18, 17.963], [6.59, 6.745, 18.814], [7.437, 5.603, 22.02], [7.72, 5.108, 19.281], [7.437, 0.354, 22.014], [5.688, 5.934, 23.831], [0.418, 3.074, 21.816], [3.935, 1.824, 23.4], [2.082, 7.104, 20.094], [2.184, 0.684, 23.817], [0.051, 1.252, 19.163], [5.682, 3.122, 23.784], [4.093, 6.689, 18.944], [2.194, 8.377, 23.763], [3.953, 8.326, 21.812], [0.43, 1.826, 23.399], [0.4, 9.33, 18.086], [3.944, 7.08, 23.399], [5.93, 10.492, 16.153], [9.19, 8.375, 23.777], [7.155, 8.824, 14.137], [2.19, 5.938, 23.823], [2.177, 3.124, 23.766], [5.689, 9.739, 22.295], [0.259, 7.966, 19.642], [9.186, 0.679, 23.825], [3.938, 0.354, 22.005], [5.694, 8.376, 23.775], [7.87, 8.324, 15.898], [4.199, 3.154, 19.597], [5.688, 4.488, 22.308], [1.522, 7.081, 14.813], [7.478, 8.345, 19.701], [0.837, 6.588, 18.106], [7.918, 3.435, 16.55], [5.68, 0.679, 23.823], [5.658, 9.223, 20.127], [3.144, 1.243, 16.863], [7.433, 1.826, 23.407], [5.802, 4.34, 20.17], [9.185, 9.738, 22.298], [2.088, 9.649, 20.135], [9.192, 5.932, 23.829], [3.943, 3.075, 21.818], [8.741, 10.256, 15.856], [3.941, 5.601, 22.015], [7.136, 0.747, 14.677], [7.72, 5.392, 14.103], [3.746, 4.363, 18.058], [7.869, 9.071, 17.844], [9.176, 3.122, 23.783], [7.431, 3.072, 21.822], [2.187, 9.743, 22.292], [9.148, 9.548, 20.054], [0.435, 5.6, 22.014], [3.767, 8.439, 19.782], [3.733, 0.973, 12.922], [1.842, 0.329, 18.428], [0.926, 3.914, 17.773], [2.18, 4.436, 20.14], [8.984, 6.893, 19.768], [5.206, 5.912, 17.46], [6.444, 4.331, 17.624], [0.433, 8.325, 21.814], [7.441, 7.079, 23.406], [0.546, 3.127, 19.617], [7.443, 8.324, 21.817], [0.383, 1.1, 16.604], [6.018, 6.708, 13.795], [7.494, 9.42, 11.808], [1.841, 2.768, 16.059], [9.477, 9.99, 11.913], [0.561, 9.518, 14.589], [0.031, 5.577, 16.35], [8.852, 4.23, 13.5], [6.752, 2.579, 15.19], [10.118, 5.176, 12.5], [2.381, 5.752, 18.752], [1.98, 4.701, 15.212], [2.437, 1.972, 19.451], [9.31, 4.151, 20.12], [8.295, 1.915, 17.679], [6.319, 6.995, 16.057], [4.735, 0.516, 17.409], [10.33, 0.626, 14.859], [9.567, 3.807, 15.241], [3.995, 6.178, 14.032], [3.684, 9.654, 18.14], [0.392, 7.976, 12.521]]}, "structure_after_r2SCAN": {"cell_angstrom": [10.5, 10.5, 29.0], "elements": "O O O O O O Si Si Si O O O Si O Si Si Si Si O O O O O Si O O O Si O O Si O O O Si O O O Si O O Si O O O O O Si Si O Si O O O O O Si O O Si O Si O Si Si Si O O Si O O O O Hf Hf O Hf Hf O O Hf O O O Hf O O O O O O O Hf O Hf O O O O O Hf Hf O O O Hf Hf Hf O Hf O Hf O O O Hf O Hf O O O O O Hf O O O O O Hf O O Hf O Hf O O O Hf O O Hf Hf O O Dy Dy Dy O O Dy Ti O O Ti O O O O O Ti Ti O O O O", "tags": "1100110000001101000110000111010110110110110000010000101110000101010101111222211212222121212221212122212221121111211212122121111222121111111122121111111111111111111111", "positions_angstrom": [[1.487, 6.364, 10.482], [10.02, 7.734, 15.093], [2.245, 6.961, 5.956], [9.739, 0.756, 5.169], [0.518, 3.912, 10.448], [7.501, 10.017, 9.669], [4.377, 3.445, 6.737], [8.325, 4.834, 6.517], [2.793, 5.748, 6.884], [3.972, 4.904, 6.105], [1.731, 2.239, 8.807], [9.006, 8.667, 5.497], [5.31, 1.111, 11.944], [6.615, 0.594, 12.792], [6.05, 4.673, 8.745], [2.469, 1.248, 12.47], [5.438, 9.182, 6.573], [8.047, 7.608, 6.294], [8.058, 1.578, 6.94], [3.0, 4.442, 9.918], [3.967, 6.776, 10.81], [2.16, 9.079, 7.706], [0.265, 2.458, 6.746], [9.608, 6.411, 8.528], [4.755, 3.789, 8.297], [6.927, 3.82, 9.796], [3.904, 6.791, 16.503], [0.544, 9.542, 11.523], [3.973, 8.956, 5.898], [6.417, 7.669, 11.594], [6.451, 1.424, 6.817], [5.565, 2.676, 11.692], [9.392, 5.308, 17.318], [10.213, 9.863, 7.376], [6.706, 3.775, 11.386], [2.513, 2.363, 11.323], [1.187, 9.284, 5.299], [5.904, 6.149, 9.348], [3.382, 6.485, 14.981], [9.506, 5.06, 7.63], [9.458, 6.061, 10.106], [0.224, 5.439, 10.946], [5.422, 9.258, 8.216], [1.712, 4.614, 7.356], [3.032, 2.526, 6.623], [6.487, 8.022, 6.167], [5.645, 2.652, 6.105], [2.931, 6.064, 9.78], [9.346, 2.083, 6.08], [3.34, 6.514, 8.196], [2.411, 8.58, 6.17], [6.914, 4.845, 7.364], [8.096, 3.563, 12.128], [8.411, 7.38, 7.903], [0.554, 9.313, 9.908], [1.643, 1.874, 13.734], [1.948, 3.22, 10.109], [0.404, 7.352, 8.299], [8.251, 6.157, 5.58], [1.647, 2.975, 7.378], [6.047, 0.08, 6.014], [0.767, 8.275, 14.125], [5.942, 1.275, 8.35], [5.56, 6.537, 10.874], [10.173, 9.781, 5.755], [6.041, 10.402, 9.205], [8.738, 3.546, 5.596], [5.189, 0.19, 10.614], [0.667, 8.96, 8.32], [6.016, 5.224, 11.82], [1.872, 10.401, 11.861], [9.218, 2.098, 13.992], [5.84, 2.052, 18.352], [2.962, 4.952, 22.054], [9.96, 4.946, 22.06], [1.211, 0.811, 21.762], [1.216, 7.536, 23.155], [9.968, 0.567, 17.763], [7.354, 7.114, 18.568], [8.214, 6.061, 21.775], [8.432, 5.45, 19.089], [8.214, 0.812, 21.769], [6.465, 6.392, 23.586], [1.195, 3.532, 21.571], [4.712, 2.283, 23.155], [2.842, 7.637, 19.794], [2.961, 1.143, 23.572], [0.785, 1.694, 18.862], [6.459, 3.58, 23.539], [4.869, 7.167, 18.764], [2.971, 8.836, 23.518], [4.73, 8.785, 21.566], [1.207, 2.284, 23.154], [1.196, 9.749, 17.888], [4.72, 7.538, 23.154], [6.571, 10.318, 15.928], [9.966, 8.833, 23.532], [7.69, 8.658, 13.81], [2.966, 6.396, 23.578], [2.954, 3.582, 23.521], [6.466, 10.197, 22.05], [0.973, 8.372, 19.409], [9.962, 1.138, 23.58], [4.715, 0.812, 21.76], [6.47, 8.834, 23.53], [8.205, 8.674, 15.721], [4.928, 3.543, 19.363], [6.465, 4.947, 22.062], [2.021, 7.418, 14.705], [8.228, 8.724, 19.466], [1.453, 6.897, 17.962], [8.428, 3.763, 16.288], [6.457, 1.137, 23.578], [6.446, 9.667, 19.889], [3.687, 1.669, 16.556], [8.21, 2.284, 23.162], [6.526, 4.762, 19.942], [9.961, 10.197, 22.053], [2.921, 10.152, 19.924], [9.969, 6.39, 23.584], [4.72, 3.533, 21.573], [9.161, 10.546, 15.415], [4.718, 6.06, 21.77], [7.499, 1.063, 14.581], [8.052, 4.891, 14.431], [4.452, 4.784, 17.893], [8.637, 9.442, 17.622], [9.953, 3.581, 23.538], [8.208, 3.53, 21.577], [2.964, 10.201, 22.046], [9.892, 9.974, 19.807], [1.212, 6.058, 21.769], [4.569, 8.948, 19.525], [4.012, 0.966, 12.898], [2.606, 0.763, 18.258], [1.586, 4.201, 17.497], [2.902, 4.912, 19.889], [9.718, 7.29, 19.561], [5.872, 6.226, 17.341], [7.096, 4.641, 17.485], [1.21, 8.783, 21.569], [8.218, 7.537, 23.161], [1.304, 3.568, 19.379], [8.22, 8.782, 21.572], [0.827, 1.363, 16.257], [6.678, 6.639, 13.682], [7.743, 9.474, 11.689], [2.212, 3.096, 15.685], [9.708, 10.273, 12.009], [1.027, 9.824, 14.445], [0.632, 5.881, 16.193], [9.354, 4.029, 13.467], [6.752, 2.556, 15.517], [10.336, 5.312, 12.512], [3.115, 6.256, 18.514], [2.615, 5.056, 15.003], [3.168, 2.411, 19.288], [10.079, 4.581, 19.893], [8.899, 2.179, 17.368], [6.885, 7.155, 15.855], [5.395, 1.024, 16.966], [10.677, 0.907, 14.64], [10.362, 4.005, 15.161], [4.593, 6.644, 13.975], [4.478, 10.19, 17.89], [0.608, 8.177, 12.496]]}, "notes_on_the_results": {"known_limit": "Where our DFT code holds a lanthanide's 4f shell in the core, it uses pslibrary's PAW files with an added f projector. That projector was set by agreement with VASP, so a repeat in VASP isn't wholly independent. "}, "run_times": ["melt and quench of 2 cells with the learned potential PET-MAD, 64 runs (166 atoms): 2,446 to 5,198 s each on 4 vCPUs (AMD EPYC, Intel Xeon).", "r²SCAN relaxation in our DFT code, 127 runs (166 atoms): 114 to 1,018 s each on 16 vCPUs (AMD EPYC, Intel Xeon).", "HSE06 single point in our DFT code, 4 runs (166 atoms): 541 to 1,932 s each on 16 vCPUs (AMD EPYC, Intel Xeon)."]}